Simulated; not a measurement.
{"formula": "As2S3", "space_group": "P2_1/c", "property": "point defect", "of": {"defect": "interstitial H"}, "method": {"name": "r²SCAN+rVV10 supercell at one k-point, searched from several starting structures in PBEsol, corrected for its size, and set against HSE06's band edges", "program": "VASP 6.6.1, with our DFT code for the band edges and the permittivity, and pydefect 0.10.1 for the correction", "known_error": "Hydrogen's levels were 0.07 eV from measured ones on average in eight semiconductors; formation energies were 0.5 eV off for Schottky and Frenkel pairs, nearly all in halides, and a like calculation of neutral oxygen vacancies was 0.8 eV off."}, "notes": ["Charges from +1 to −1 were calculated, in a supercell of 60 atoms whose images lie 9.6 Å apart. There, at one mean-value k-point, away from Γ, VASP relaxed eleven defect structures with PBEsol, and then, with r²SCAN+rVV10, the best at each charge that the defect held. A relaxation stops, often at its first step in the second functional, once it is predicted to gain under 4 meV more in the first or 8 meV in the second, and that gain is counted. One that runs out of steps may have up to 50 meV left. The size correction (after Kumagai and Oba) uses a static permittivity of 5.7 to 12.7 by axis.", "Only its likeliest places were calculated, so a lower one may have been missed. Only the nearest neighbours are listed, so longer bonds may be left out. HSE06 often makes so wide a gap too narrow, by a few tenths of an eV or, in the widest, by over 2 eV, so levels may lie further from one edge or both than is given, and one just inside the true gap may be missed. The edges' error also passes into the formation energies of charged states, and of those with a shallow or localised carrier.", "The remaining notes are on the crystal's structure and ground state.", "The gap in r²SCAN+rVV10 is typically 20 to 30% too narrow, by our tests."], "caution": "Some of these results are doubtful; see the notes after them.", "values": {"host_band_gap_eV": 2.72, "stable_charges": [1, -1], "transition_levels": [{"charges": "+1/-1", "above_valence_band_eV": 1.69, "below_conduction_band_eV": 1.03}], "formation_energy_with_fermi_level_at_valence_band_top_eV": {"+1": -0.07, "0": 1.99, "-1": 3.3}, "formation_energy_with_fermi_level_in_mid_gap_eV": 1.29, "growth_for_these_energies": {"favours_the_defect": "most", "chemical_potentials_from_elements_at_0_K_eV": {"H": -0.71}, "in_equilibrium_with": ["H₂ gas at 1000 K and 1 bar"]}, "capture_of_a_carrier": {"charge_before": 0, "captures": "electron", "zero_phonon_line_eV": 1.4, "relaxation_energy_eV": 0.55, "mean_phonon_energy_meV": 46, "huang_rhys_factor": 12.1, "classical_barrier_to_nonradiative_capture_eV": 0.33, "emission_peak_if_radiative_eV": 0.85, "emission_width_at_300_K_eV": 0.45}}, "structure": {"cell": {"a": 4.28, "b": 9.634, "c": 12.196, "beta": 110.07}, "sites": [["As", "4e", 0.0992, 0.3075, 0.2342], ["As", "4e", 0.3762, 0.179, 0.0129], ["S", "4e", 0.0569, 0.7061, 0.1224], ["S", "4e", 0.1672, 0.1028, 0.1517], ["S", "4e", 0.3865, 0.6222, 0.9007]], "relaxed_in": "r²SCAN+rVV10", "starting_structure": "a measured one from the Crystallography Open Database"}, "ground_state": {"method": "r²SCAN+rVV10", "program": "our DFT code", "energy_above_hull_meV_per_atom": 0, "magnetic_order": "none"}, "notes_on_the_results": {"notes": ["Aligned by the mean electrostatic potential, HSE06's valence-band top lies 0.35 eV below r²SCAN+rVV10's, and its conduction-band bottom 0.29 eV above r²SCAN+rVV10's, whose gap is 2.09 eV with the supercell's settings. Unless it is said below, a deep level stays put while those edges move, so its depth changes by that edge's shift.", "The level (+1/−1) takes more than one electron at once (negative U), and there the charge 0 lies 0.37 eV higher.", "At a charge of +1, it has 1 S at 1.37 Å. At a charge of −1, it has 1 As at 1.57 Å, and one S atom has moved 0.8 Å away from it.", "At a charge of 0 the defect can capture an electron from the conduction-band bottom, which frees 1.40 eV. The atoms then move, by 4.2 amu^½ Å in mass-weighted distance, and give 0.55 eV to phonons, so the emission peaks at 0.85 eV. Of that relaxation, 0.07 eV is the correction for the cell's size, mostly for the ions' polarisation beyond it. The motion and its forces are only those within the cell. By the forces that set off that motion, the phonons' mean energy is 46 meV, and so the Huang–Rhys factor is 12. That makes the band 0.37 eV wide at half its height in the cold, and 0.45 eV at 300 K. The two states' parabolas cross 0.33 eV up, which is the classical barrier to capture without light. Any error in HSE06's gap passes into these energies. This capture is at the level (0/−1), 1.32 eV above the valence-band top and 1.40 eV below the conduction-band bottom. That isn't among the levels above, since the state at a charge of 0 misses being stable by 0.37 eV where it comes nearest. In that state, with one unpaired electron and 62% of the atoms' spin on one S and one As, it has 1 As at 1.56 Å. Stiff modes rule the phonons' mean energy, so the Huang–Rhys factor is a lower bound. In our tests in GaN, this method's emission peaks were 0.15 to 0.9 eV too low.", "These further numbers aren't settled. At a charge of 0 the search for a trapped electron found one that is bound by 0.53 eV, but only 18% of it lies on its leading atom. The distortion that traps the electron costs 0.38 eV, so that its light would peak at 1.81 eV.", "H₂ is taken as no richer than at 1000 K and 1 bar, and all else is at 0 K. Steam and hydrogen's other gaseous compounds are counted only as solids at 0 K, so in a crystal that hydrogen reduces easily the true formation energy is higher. With the Fermi level less than 0.07 eV above the valence-band top its energy is below zero, so it would form until it had pushed the Fermi level back."]}, "run_times": {"this_property": ["Our DFT code, r²SCAN single point (20 atoms, 20 k-points): 9 s on 4 vCPUs (AMD EPYC).", "Our DFT code, r²SCAN single point (20 atoms, 84 k-points): 10 s on 16 vCPUs (AMD EPYC).", "Our DFT code, r²SCAN single point with band energies, 4 runs (20 atoms): from 6 s (20 k-points, bands at 37 k-points) to 14 s (20 k-points, bands at 72 k-points) on 16 vCPUs (AMD EPYC), summing to 38 s.", "Our DFT code, HSE06 single point with band energies (20 atoms, 24 k-points, bands at 1 k-point): 3.0 min on 16 vCPUs (AMD EPYC).", "Our DFT code, r²SCAN DFPT Γ-point phonons, permittivity and Born charges with their ground state (20 atoms, 45 k-points, 45-point k-mesh for the density and further k-points of its own for the field's response): 2.1 min on 16 vCPUs (AMD EPYC).", "pydefect, finite-size charge corrections, 20 runs: 2 to 6 s each on 4 vCPUs (AMD EPYC), summing to 58 s.", "Its runs, timed or not, include those on the perfect crystal, and any on an element, but not those behind its hull of competing phases."]}}